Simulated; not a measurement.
{"formula": "CaZnGa2", "space_group": "Cmcm", "property": "Bader charges", "method": {"name": "r²SCAN, with Bader's analysis of the density", "program": "our DFT code", "known_error": "In our tests on over 100 crystals, our DFT code's and VASP's mean charges of an element differed by 0.01 e in the median, and by about 0.3 e at most, in perchlorates, where our DFT code's match a calculation with all the electrons."}, "notes": ["A Bader charge is not an oxidation state: in a salt it's usually smaller, and in an alloy it also counts how the atoms share the space.", "Our own script averages the atoms' charges, and gives any maximum of the density on a bond between two like atoms of a non-metal or metalloid to those atoms.", "Electrons between the atoms, as in an electride, count as an atom's unless the density has a maximum there."], "values": {"mean_charges_e": {"Ca": 1.33, "Zn": -0.33, "Ga": -0.5}, "mean_basin_volumes_Å3": {"Ca": 13.8, "Zn": 18.8, "Ga": 22.2}}, "structure": {"cell": {"a": 4.433, "b": 10.433, "c": 6.657}, "sites": [["Ca", "4c", 0, 0.0883, 0.25], ["Zn", "4c", 0, 0.7939, 0.25], ["Ga", "8f", 0, 0.3765, 0.055]], "relaxed_in": "r²SCAN", "starting_structure": "a calculated one from the Alexandria database"}, "ground_state": {"method": "r²SCAN", "program": "our DFT code", "energy_above_hull_meV_per_atom": 74, "magnetic_order": "none"}, "run_times": {"this_property": ["Our DFT code, r²SCAN single point with Bader charges (8 atoms, 600 k-points): 28 s on 4 vCPUs (AMD EPYC)."]}}